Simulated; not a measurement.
{"formula": "RbK2InBr4", "space_group": "P2/m", "property": "spin–orbit splittings at the band edges", "method": {"name": "r²SCAN with spin–orbit coupling", "program": "dft", "known_error": "In our tests on 11 semiconductors with no atom heavier than tellurium, r²SCAN's split-off energies were typically 5% under the measured ones (in Carrier and Wei, arXiv:cond-mat/0403409), while its gaps are usually too narrow, and its spin splittings have had only one test against measurement (Sakano et al., arXiv:1205.3005)."}, "notes": ["The bands, and so the gap, were made self-consistent with spin–orbit coupling, with no atom moved.", "The crystal has an inversion, which with time reversal keeps every level twofold, so no band's spins are split.", "Coordinates of k are in the reciprocal axes of the conventional cell.", "The remaining notes are on the crystal's structure and ground state.", "The gap of a halide in r²SCAN+rVV10 is typically 25 to 35% too narrow, by our tests."], "values": {"r²SCAN_gap_without_the_coupling_eV": 3.49, "r²SCAN_gap_with_the_coupling_eV": 3.46, "valence_top_at": "zone-boundary point k = (0, 0, 0.5)", "conduction_bottom_at": "zone-boundary point k = (0.5, 0, 0)", "valence_spin_splitting_meV": 0, "valence_spin_splitting_coefficient_α_eV_Å": 0, "conduction_spin_splitting_meV": 0, "conduction_spin_splitting_coefficient_α_eV_Å": 0}, "structure": {"cell": {"a": 8.073, "b": 4.672, "c": 8.165, "beta": 109.28}, "sites": [["Rb", "1a", 0, 0, 0], ["K", "1f", 0, 0.5, 0.5], ["K", "1g", 0.5, 0, 0.5], ["In", "1e", 0.5, 0.5, 0], ["Br", "2m", 0.2515, 0, 0.7423], ["Br", "2n", 0.258, 0.5, 0.2602]], "relaxed_in": "r²SCAN+rVV10", "starting_structure": "a calculated one from the Alexandria database"}, "ground_state": {"method": "r²SCAN+rVV10", "program": "dft", "energy_above_hull_meV_per_atom": 29, "magnetic_order": "none"}, "notes_on_the_results": {"notes": ["Without the coupling, neither edge is a threefold level that lies clear of the other bands, so no split-off energy is given."]}, "run_times": {"this_property": ["r²SCAN single point, 2 runs (8 atoms): 10 s (32 k-points) and 10 s (140 k-points) on 4 vCPUs (Intel Xeon).", "r²SCAN single point with band energies (8 atoms, 32 k-points, bands at 97 k-points): 5 s on 16 vCPUs (Intel Xeon).", "r²SCAN single point with band energies (8 atoms, 32 k-points, bands at 36 k-points): 18 s on 4 vCPUs (Intel Xeon).", "r²SCAN+SOC single point with band energies (8 atoms, 32 k-points, with a search for the band edges over many further k-points): 8 s on 16 vCPUs (Intel Xeon).", "Together these used 6.0 vCPU-minutes."]}}